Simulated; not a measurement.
{"series": "HfO2 with 2 Ce on cation sites, in a cell of 32 formula units, as a (111) film", "what_changes": "the strain", "about": "These values are gathered from the members' own records, and the series may have further members that aren't given here. A pair of members is compared in the methods that have both. The methods disagree on it if two put it in opposite orders, each by more than any stated margin, and it's otherwise too close to tell if one is within that margin. Signs are counted likewise. A percentage is null where the mean size is within the margin. Agreement between methods doesn't show that they're right.", "quantities": [{"quantity": "the monoclinic (P2₁/c) phase's energy over that of the polar phase in the film's named orientation, in meV per formula unit"}, {"quantity": "the tetragonal (P4₂/nmc) phase's energy over that of the polar phase in the film's named orientation, in meV per formula unit"}, {"quantity": "the best-oriented polar phase's energy over that of the polar phase in the film's named orientation, in meV per formula unit"}, {"quantity": "the polar phase's gap, in eV", "methods_and_checks": ["DFT, from structures that the learned potential PET-MAD proposed. Each semilocal functional has its own relaxations, and any other method is a single point on those of r²SCAN+rVV10. A film is a bulk cell, strained from its own composition's stress-free polar phase. The gap counts a defect's level. The nearest checks against measurements follow. The HSE06 gap, against a film of Hf0.5Zr0.5O2: 6% too high on 1 value (mark 10%). This met our marks."], "agreement": {"margin": 0.03, "all methods": {"on_each_pair's_order": {"agree": 17, "disagree": 0, "too_close_to_tell": 4}}}}, {"quantity": "the barrier to uniform reversal by the tetragonal structure, in meV per formula unit"}, {"quantity": "the barrier to uniform reversal across the cation planes, in meV per formula unit"}, {"quantity": "the barrier on the lowest free path found, in meV per formula unit"}, {"quantity": "the polarisation that reverses by the tetragonal structure, in μC/cm²", "methods_and_checks": ["DFT, from structures that the learned potential PET-MAD proposed. Each semilocal functional has its own relaxations, and any other method is a single point on those of r²SCAN+rVV10. A film is a bulk cell, strained from its own composition's stress-free polar phase. The nearest checks against measurements follow, for r²SCAN+rVV10. The polarisation by the tetragonal route, against spontaneous ones inferred from Y-doped HfO2 films: 12% off on 3 values (mark 20%). This met our marks. That polarisation, against √3 times the remanent one of (111) HfO2 films with Ce, Y or Zr: 2.1 times as large on 5 values (mark 20%); the changes are 46% off; 2 of 2 go the right way. This missed our marks. A remanent value counts only the part of a film that is polar and switches."], "agreement": {"margin": 0.3, "all methods": {"on_each_pair's_order": {"agree": 21, "disagree": 0}}}}, {"quantity": "the polarisation that reverses across the cation planes, in μC/cm²", "methods_and_checks": ["DFT, from structures that the learned potential PET-MAD proposed. Each semilocal functional has its own relaxations, and any other method is a single point on those of r²SCAN+rVV10. A film is a bulk cell, strained from its own composition's stress-free polar phase. The nearest checks against measurements follow, for r²SCAN+rVV10. The polarisation by the tetragonal route, against spontaneous ones inferred from Y-doped HfO2 films: 12% off on 3 values (mark 20%). This met our marks. That polarisation, against √3 times the remanent one of (111) HfO2 films with Ce, Y or Zr: 2.1 times as large on 5 values (mark 20%); the changes are 46% off; 2 of 2 go the right way. This missed our marks. A remanent value counts only the part of a film that is polar and switches."]}]}